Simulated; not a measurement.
{"material": "amorphous SiO₂/largely crystalline HfO₂ with an oxide layer of Ho", "family": "dipole layers between amorphous silica and largely crystalline hafnia", "design": {"dopant": "Ho", "codopant": null, "share": 50}, "added_cations_1e14_per_cm2": {"Ho": 7.26}, "method": "Learned potentials made this structure. NEP89 quenched the two films, and PET-MAD relaxed them, and then, with every mass set to 25 u, melted the middle of the stack at 5000 K, held it at 3200 K for 4.5 ps, cooled it to 1400 K in 9 ps and then to 100 K, and relaxed it. r²SCAN in our DFT code at 500 eV (PAW, Γ point, dipole correction) then relaxed it for up to 12 steps, towards 0.12 eV/Å. Atoms tagged 0 stayed where the potentials put them, and those tagged 2 moved as one body. The undoped stacks' and crystalline oxides' values were calculated beforehand in our DFT code, with the same PAW files. A threshold shift is the vacuum step of a blank, which is the same stack with a layer of HfO₂, less this stack's. The learned potential is poor for open 4f shells, so it melted Y in place of Ho, and only the DFT relaxation tells the two apart. There Ho is trivalent, with its 4f electrons held in the core, so their levels are left out of the gap.", "check_against_measurements": "This method missed its check: for six elements, differences between mean shifts were 0.32 V off, where 0.25 was allowed and predicting no change gives 0.44. That supports a large change's direction, and not its size. The other quantities are unchecked. No measured shift was compared for Ho.", "limits": "There is no silicon channel, gate metal or fixed charge, and the layer was put at the interface by hand. The potentials have no explicit long-range electrostatics. PET-MAD's energies favour large dipoles more than r²SCAN's do, so it probably exaggerates differences between layers. The slab's free faces can set its gap. The melt's height is fixed by an assumed volume for each oxide, which the added thickness mostly repeats.", "note": "This is one small glass. Its step scatters from glass to glass by 0.6 to 1.2 V, depending on the layer, so only the mean of many is a prediction. A state's shares are as our DFT code divides it among the atoms, and another division would give other shares.", "caution": "Some of these results are doubtful; see the notes after them.", "zero_of_the_shifts": "The blank only adds HfO₂ to HfO₂, which should shift nothing, yet its vacuum step lies 0.26 ± 0.05 V from that of the stack with no layer, for an unknown cause. So the zero of these shifts is unsure by about that much, and those from the blank were mostly more negative than the measured ones.", "threshold_shift_of_all_cells_V": {"mean": -0.288, "standard_error": 0.065, "cells": 128, "mean_from_the_stack_with_no_layer": -0.023}, "r2SCAN": {"vacuum_step_hafnia_less_silica_eV": -2.413, "slab_gap_eV": 3.457, "highest_filled_state_shares": {"O": 0.95, "Si": 0.03, "Hf": 0.0, "Ho": 0.02}, "lowest_empty_state_shares": {"O": 0.4, "Si": 0.01, "Hf": 0.59, "Ho": 0.01}, "threshold_shift_V": 1.311, "largest_force_left_eV_per_angstrom": 0.059, "dopants": {"Ho": {"effective_coordination_number": 5.4, "oxygen_bond_angstrom": 2.243, "share_of_its_oxygens_on_Si": 0.43, "share_of_its_oxygens_on_Hf": 0.63}}, "Si_O_Si_bridges": 41, "oxygens_on_one_Si": 14, "O_O_bonds": 0}, "structure_from_the_learned_potentials": {"cell_angstrom": [10.5, 10.5, 29.0], "elements": "O Si O Si O O Si Si O Si O Si O O O O Si O O O O Si Si O O O Si O O O O O Si O O O O Si O O O O Si O O Si Si Si O O O Si O O Si O O O O O O Si Si O O O O O Si Si Si Si O O O O O Hf O Hf O Hf O O O O Hf O O O Hf O O O Hf Hf O O O O O Hf O O O Hf O O O O O Hf Hf Hf Hf Hf Hf O O Hf O O O O Hf Hf O Hf O O Hf O Hf O O O O Hf Hf Hf O O O O O O Ho O O Ho Ho O Ho O O Ho Ho O O O O O Ho Ho", "tags": "11000111100000111010100001100110101010001001010000001100100111111111110012121112111122121221121111122122122212211212212221221212222211112212121111111111111111111111", "positions_angstrom": [[1.562, 2.363, 13.818], [6.488, 2.838, 11.164], [5.775, 4.204, 5.626], [0.482, 7.724, 6.269], [7.397, 4.171, 7.636], [2.683, 3.736, 10.055], [5.752, 10.411, 11.079], [3.577, 1.572, 16.676], [7.152, 3.5, 12.491], [7.151, 4.893, 6.189], [1.87, 5.605, 8.504], [2.647, 4.184, 8.515], [4.549, 8.046, 6.527], [10.038, 4.964, 7.501], [7.263, 2.68, 9.751], [5.996, 6.043, 11.257], [5.915, 6.967, 9.995], [0.224, 9.252, 5.725], [7.38, 7.75, 9.909], [6.677, 8.81, 7.64], [3.886, 8.333, 17.885], [1.114, 0.074, 6.177], [10.056, 5.0, 5.869], [2.691, 8.866, 8.43], [0.391, 0.531, 7.546], [0.932, 5.383, 12.351], [3.703, 3.64, 11.302], [0.072, 7.45, 7.845], [1.223, 1.496, 5.396], [10.186, 5.753, 10.007], [1.089, 1.146, 11.532], [8.544, 4.627, 5.365], [3.419, 8.988, 9.918], [0.797, 4.043, 5.389], [3.456, 2.229, 12.05], [3.434, 2.932, 5.68], [6.851, 10.224, 9.901], [5.918, 7.465, 7.158], [4.088, 4.281, 7.779], [10.306, 6.548, 5.387], [1.97, 5.655, 19.971], [8.363, 1.619, 7.731], [0.286, 5.98, 8.525], [10.076, 3.341, 11.276], [2.669, 10.062, 6.231], [8.062, 4.53, 13.422], [9.507, 0.617, 8.353], [7.537, 9.067, 8.986], [5.611, 6.534, 8.45], [2.092, 7.518, 6.217], [8.942, 9.605, 8.458], [4.738, 3.371, 6.583], [9.116, 1.008, 12.364], [9.785, 1.186, 9.804], [7.131, 2.637, 8.12], [1.788, 3.089, 7.643], [8.859, 5.414, 12.313], [5.706, 2.26, 7.353], [6.842, 6.506, 6.221], [7.025, 5.564, 14.221], [4.261, 10.34, 10.364], [10.078, 1.714, 11.278], [2.26, 8.948, 12.591], [4.567, 7.896, 10.216], [5.164, 3.595, 10.67], [0.822, 8.867, 13.32], [1.718, 8.039, 19.019], [2.814, 10.484, 13.075], [2.184, 1.467, 12.639], [10.185, 4.978, 11.464], [1.808, 2.898, 6.005], [3.081, 8.616, 6.865], [1.535, 6.685, 15.478], [1.908, 9.082, 23.631], [8.962, 0.405, 19.919], [5.408, 9.08, 23.627], [5.293, 7.703, 15.193], [0.103, 6.918, 19.532], [8.962, 7.972, 19.487], [3.659, 2.683, 23.193], [3.681, 2.923, 17.607], [3.632, 1.766, 19.575], [5.449, 8.072, 19.918], [2.746, 9.011, 15.752], [3.661, 4.152, 21.802], [7.161, 4.151, 21.811], [3.501, 7.045, 16.049], [1.917, 6.64, 23.576], [2.054, 1.098, 16.486], [0.158, 4.155, 21.814], [7.158, 2.678, 23.198], [6.024, 9.496, 12.43], [6.839, 8.121, 17.753], [8.908, 6.638, 23.582], [3.628, 6.914, 19.499], [0.079, 1.638, 19.541], [5.445, 0.271, 20.019], [8.983, 8.227, 14.85], [0.365, 9.373, 16.875], [1.912, 3.831, 23.623], [7.162, 1.426, 21.612], [5.515, 9.421, 18.461], [3.667, 6.681, 21.617], [0.151, 1.429, 21.616], [3.914, 5.471, 14.962], [5.411, 5.27, 22.099], [0.156, 9.401, 21.817], [7.161, 6.679, 21.62], [3.626, 5.776, 17.758], [3.657, 9.401, 21.81], [8.906, 3.83, 23.631], [8.87, 4.237, 18.335], [0.486, 8.318, 15.198], [3.66, 7.932, 23.204], [2.106, 9.644, 17.702], [0.158, 7.934, 23.211], [8.908, 5.271, 22.107], [10.306, 2.735, 17.812], [5.41, 1.387, 23.563], [7.159, 7.931, 23.207], [3.657, 1.426, 21.611], [8.721, 1.012, 15.317], [7.161, 9.398, 21.813], [5.41, 6.637, 23.577], [6.987, 1.288, 16.125], [0.157, 2.683, 23.201], [5.41, 2.763, 19.603], [5.41, 0.014, 22.094], [0.161, 6.682, 21.625], [8.906, 9.082, 23.635], [1.907, 0.018, 22.1], [5.406, 3.829, 23.624], [7.248, 6.962, 19.459], [1.798, 0.282, 19.576], [7.277, 2.908, 17.617], [8.785, 5.472, 19.993], [1.907, 1.391, 23.568], [8.907, 0.018, 22.101], [7.216, 1.616, 19.514], [1.912, 5.271, 22.101], [3.441, 8.011, 13.206], [8.905, 1.388, 23.574], [6.576, 10.148, 15.081], [5.356, 5.569, 19.854], [7.353, 5.596, 17.756], [8.815, 2.898, 19.832], [8.186, 10.055, 13.572], [3.972, 0.448, 17.908], [4.79, 1.484, 15.622], [0.044, 2.356, 15.422], [1.759, 4.3, 17.952], [3.616, 4.773, 12.427], [2.008, 4.756, 14.048], [6.054, 1.37, 11.706], [10.408, 5.575, 18.025], [4.615, 9.695, 14.298], [5.064, 6.25, 13.156], [1.33, 3.962, 15.941], [8.994, 3.78, 14.52], [2.195, 8.836, 10.983], [1.902, 2.801, 19.648], [6.91, 0.378, 17.868], [5.45, 4.329, 18.075], [7.335, 7.14, 15.824]]}, "structure_after_r2SCAN": {"cell_angstrom": [10.5, 10.5, 29.0], "elements": "O Si O Si O O Si Si O Si O Si O O O O Si O O O O Si Si O O O Si O O O O O Si O O O O Si O O O O Si O O Si Si Si O O O Si O O Si O O O O O O Si Si O O O O O Si Si Si Si O O O O O Hf O Hf O Hf O O O O Hf O O O Hf O O O Hf Hf O O O O O Hf O O O Hf O O O O O Hf Hf Hf Hf Hf Hf O O Hf O O O O Hf Hf O Hf O O Hf O Hf O O O O Hf Hf Hf O O O O O O Ho O O Ho Ho O Ho O O Ho Ho O O O O O Ho Ho", "tags": "11000111100000111010100001100110101010001001010000001100100111111111110012121112111122121221121111122122122212211212212221221212222211112212121111111111111111111111", "positions_angstrom": [[1.425, 2.462, 13.648], [6.462, 2.859, 11.133], [5.775, 4.204, 5.626], [0.482, 7.724, 6.269], [7.397, 4.171, 7.636], [2.64, 3.7, 10.042], [5.698, 10.434, 11.012], [2.994, 1.666, 16.309], [7.005, 3.583, 12.474], [7.151, 4.893, 6.189], [1.87, 5.605, 8.504], [2.647, 4.184, 8.515], [4.549, 8.046, 6.527], [10.038, 4.964, 7.501], [7.268, 2.694, 9.75], [5.938, 6.005, 11.209], [5.894, 6.974, 9.984], [0.224, 9.252, 5.725], [7.351, 7.764, 9.922], [6.677, 8.81, 7.64], [3.381, 8.499, 17.538], [1.114, 0.074, 6.177], [10.056, 5.0, 5.869], [2.691, 8.866, 8.43], [0.391, 0.531, 7.546], [0.782, 5.452, 12.303], [3.688, 3.645, 11.254], [0.072, 7.45, 7.845], [1.223, 1.496, 5.396], [10.113, 5.843, 9.972], [1.133, 1.406, 11.265], [8.544, 4.627, 5.365], [3.393, 9.008, 9.895], [0.797, 4.043, 5.389], [3.489, 2.271, 12.102], [3.434, 2.932, 5.68], [6.829, 10.234, 9.879], [5.918, 7.465, 7.158], [4.088, 4.281, 7.779], [10.306, 6.548, 5.387], [1.417, 5.835, 19.597], [8.363, 1.619, 7.731], [0.286, 5.98, 8.525], [9.921, 3.448, 11.153], [2.669, 10.062, 6.231], [7.806, 4.764, 13.324], [9.507, 0.617, 8.353], [7.537, 9.067, 8.986], [5.611, 6.534, 8.45], [2.092, 7.518, 6.217], [8.942, 9.605, 8.458], [4.738, 3.371, 6.583], [9.301, 1.232, 12.532], [9.64, 1.125, 9.86], [7.131, 2.637, 8.12], [1.788, 3.089, 7.643], [8.701, 5.529, 12.213], [5.706, 2.26, 7.353], [6.842, 6.506, 6.221], [6.754, 5.851, 14.005], [4.217, 10.389, 10.3], [10.06, 1.835, 11.227], [1.996, 9.006, 12.467], [4.534, 7.909, 10.26], [5.12, 3.525, 10.58], [0.517, 8.925, 13.068], [1.303, 8.267, 18.906], [2.56, 10.533, 12.93], [2.106, 1.569, 12.508], [10.04, 5.066, 11.405], [1.808, 2.898, 6.005], [3.081, 8.616, 6.865], [1.241, 6.684, 15.121], [1.364, 9.311, 23.237], [8.416, 0.659, 19.532], [4.864, 9.309, 23.233], [4.949, 7.94, 15.01], [-0.414, 7.16, 19.136], [8.443, 8.192, 19.192], [3.115, 2.912, 22.799], [3.17, 3.061, 17.169], [3.12, 1.98, 19.177], [4.92, 8.295, 19.583], [2.152, 9.122, 15.477], [3.117, 4.381, 21.408], [6.616, 4.38, 21.417], [3.123, 7.22, 15.728], [1.373, 6.868, 23.182], [1.448, 1.186, 16.218], [-0.386, 4.384, 21.421], [6.614, 2.907, 22.804], [5.842, 9.483, 12.342], [6.385, 8.401, 17.46], [8.364, 6.867, 23.189], [3.103, 7.103, 19.151], [-0.46, 1.872, 19.146], [4.895, 0.516, 19.645], [8.651, 8.47, 14.557], [-0.14, 9.148, 16.756], [1.368, 4.06, 23.229], [6.618, 1.655, 21.218], [4.994, 9.631, 18.13], [3.123, 6.909, 21.223], [-0.393, 1.658, 21.223], [3.783, 5.582, 14.836], [4.867, 5.498, 21.705], [-0.388, 9.63, 21.423], [6.617, 6.908, 21.226], [3.081, 5.952, 17.431], [3.113, 9.629, 21.416], [8.362, 4.058, 23.237], [8.363, 4.478, 17.882], [0.18, 8.327, 14.943], [3.116, 8.16, 22.81], [1.568, 9.755, 17.457], [-0.386, 8.163, 22.817], [8.364, 5.499, 21.713], [9.807, 2.988, 17.423], [4.866, 1.615, 23.169], [6.615, 8.159, 22.813], [3.113, 1.654, 21.217], [8.316, 1.237, 15.154], [6.617, 9.627, 21.419], [4.866, 6.865, 23.183], [6.531, 1.527, 15.809], [-0.387, 2.911, 22.807], [4.866, 3.015, 19.182], [4.865, 0.243, 21.7], [-0.384, 6.91, 21.231], [8.362, 9.31, 23.241], [1.363, 0.246, 21.706], [4.862, 4.057, 23.23], [6.73, 7.176, 19.095], [1.235, 0.489, 19.247], [6.731, 3.167, 17.214], [8.286, 5.689, 19.58], [1.363, 1.619, 23.174], [8.363, 0.247, 21.707], [6.676, 1.889, 19.136], [1.368, 5.5, 21.707], [3.138, 8.062, 13.155], [8.361, 1.616, 23.18], [6.288, 10.313, 14.856], [4.855, 5.77, 19.455], [6.826, 5.853, 17.361], [8.281, 3.152, 19.405], [7.97, 10.278, 13.438], [3.419, 0.595, 17.57], [4.223, 1.458, 15.265], [-0.351, 2.521, 15.023], [1.24, 4.505, 17.601], [3.558, 4.85, 12.289], [1.928, 4.764, 13.883], [6.131, 1.352, 11.713], [9.909, 5.835, 17.596], [4.379, 9.839, 14.062], [4.829, 6.452, 12.958], [0.967, 4.051, 15.621], [8.638, 4.063, 14.523], [2.105, 8.88, 10.873], [1.388, 3.008, 19.251], [6.362, 0.631, 17.536], [4.901, 4.563, 17.63], [6.988, 7.45, 15.578]]}, "notes_on_the_results": {"known_limit": "Where our DFT code holds a lanthanide's 4f shell in the core, it uses pslibrary's PAW files with an added f projector. That projector was set by agreement with VASP, so a repeat in VASP isn't wholly independent. "}, "run_times": ["melt and quench of 2 cells with the learned potential PET-MAD, 64 runs (164 atoms): 2,412 to 5,199 s each on 4 vCPUs (AMD EPYC, Intel Xeon).", "r²SCAN relaxation in our DFT code, 128 runs (164 atoms): 117 to 1,041 s each on 16 vCPUs (AMD EPYC, Intel Xeon).", "HSE06 single point in our DFT code, 4 runs (164 atoms): 493 to 879 s each on 16 vCPUs (AMD EPYC, Intel Xeon)."]}